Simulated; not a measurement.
{"formula": "Ca2ScTcO6", "space_group": "P2_1/c", "property": "relaxed structure and formation energy", "method": {"name": "r²SCAN", "program": "dft", "known_error": "On oxides and halides in our tests, it missed measured formation enthalpies by 0.07 eV per atom and volumes by 1% on average. Its competing phases and elements may have used any of our builds. Put on one zero, their energies agreed within 0.13 meV per atom in nine of ten, but about one magnetic run in fifty ended in another state."}, "notes": ["A learned potential took the relaxation's first steps, and DFT finished it. No distortion of lower symmetry was looked for, except any that an order of spins or orbitals brings, so the crystal may be unstable against one.", "The hull is built from a list of measured and predicted phases of these elements, in the same method. Most of those were relaxed by a learned potential and then loosely by DFT, which in a few left the potential's cell as it was.", "In our tests the cohesive energies of 22 transition metals missed by 0.4 eV per atom on average, and a compound carries its elements' errors in proportion.", "The density takes Tc's mass number as 98.", "A label such as O1 counts that element's sites, in the structure's order.", "The formation energy is relative to fcc Ca, hcp Sc (ferromagnetic in r²SCAN, unlike the real metal; the moments lower that metal by about 40 meV per Sc atom), hcp Tc and O₂ molecules.", "Our list of phases has no other structure of this formula, so none was compared.", "Technetium has no stable isotope, so this crystal is radioactive.", "Without a U, r²SCAN can turn an insulating oxide or halide with moments into a metal.", "r²SCAN can give a metal moments that are too large, or that the real one lacks, and can choose the wrong order."], "caution": "Some of these results are doubtful; see the notes after them.", "structure": {"cell": {"a": 5.456, "b": 5.617, "c": 9.503, "beta": 125.27}, "sites": [["Ca", "4e", 0.2634, 0.0521, 0.7483], ["Sc", "2a", 0, 0, 0], ["Tc", "2d", 0.5, 0, 0.5], ["O", "4e", 0.1663, 0.029, 0.2593], ["O", "4e", 0.2597, 0.7004, 0.0505], ["O", "4e", 0.3589, 0.2154, 0.0507]], "relaxed_in": "r²SCAN", "before_relaxation": {"source": "a calculated one from the Alexandria database", "space_group": "P2_1/c", "cell": {"a": 5.496, "b": 5.671, "c": 9.581, "beta": 124.86}, "sites": [["Ca", "4e", 0.2623, 0.0525, 0.7492], ["Sc", "2a", 0, 0, 0], ["Tc", "2d", 0.5, 0, 0.5], ["O", "4e", 0.164, 0.0307, 0.258], ["O", "4e", 0.2582, 0.6971, 0.0484], ["O", "4e", 0.3582, 0.2118, 0.0513]]}}, "values": {"formation_energy_eV_per_atom": -2.915, "energy_above_hull_meV_per_atom": 0, "cohesive_energy_eV_per_atom": 6.06, "band_gap_eV": 0.0, "states_at_fermi_level_per_eV_per_atom": 0.17, "unenhanced_sommerfeld_coefficient_mJ_per_K2_per_mol_of_atoms": 0.41, "density_g_per_cm3": 4.46, "volume_Å3_per_atom": 11.89, "magnetic_order": "ferromagnetic", "kind_of_order_is_decided_in_this_method": false, "net_moment_μB_per_formula_unit": 2.0, "dimensions_of_bonding": 3, "is_polar": false, "nearest_neighbours_Å": {"Tc–O": 1.94, "Sc–O": 2.07, "Ca–O": 2.35}, "neighbours": {"Ca": "8 O at 2.35 to 2.76 Å [1 more O at 3.19 Å]", "Sc": "6 O (2 at 2.07, 2 at 2.08 and 2 at 2.11 Å) [ScO₆ octahedron]", "Tc": "6 O (2 at 1.94, 2 at 1.95 and 2 at 1.99 Å) [TcO₆ octahedron]", "O1": "1 Tc at 1.94 Å, 1 Sc at 2.08 Å (Tc–O–Sc 149°) and 2 Ca at 2.35 and 2.43 Å", "O2": "1 Tc at 1.99 Å, 1 Sc at 2.07 Å (Tc–O–Sc 150°) and 3 Ca (1 at 2.35, 1 at 2.57 and 1 at 2.75 Å)", "O3": "1 Tc at 1.95 Å, 1 Sc at 2.11 Å (Tc–O–Sc 149°) and 3 Ca (1 at 2.37, 1 at 2.58 and 1 at 2.76 Å)"}, "shortest_distances_of_other_pairs_Å": {"Ca–Sc": 3.17, "Ca–Tc": 3.19, "Ca–Ca": 3.8, "Sc–Tc": 3.88}, "lowest_mixture_of_other_formulas": [{"formula": "CaSc2O4", "space_group": "Pnma", "share_of_atoms": 0.35, "formation_energy_eV_per_atom": -3.692, "structure_is_from": "the Materials Project"}, {"formula": "CaTcO4", "space_group": "I4_1/a", "share_of_atoms": 0.3, "formation_energy_eV_per_atom": -2.259, "structure_is_from": "OQMD"}, {"formula": "CaTcO3", "space_group": "Pnma", "share_of_atoms": 0.25, "formation_energy_eV_per_atom": -2.433, "structure_is_from": "the Materials Project"}, {"formula": "CaO", "space_group": "Fm-3m", "share_of_atoms": 0.1, "formation_energy_eV_per_atom": -3.219, "structure_is_from": "the Materials Project"}], "energy_above_that_mixture_meV_per_atom": -15}, "notes_on_the_results": {"notes": ["The states at the Fermi level are averaged over about 0.1 eV. Its bands overlap so little that this average may be what gives it most of them, so they and the Sommerfeld coefficient are only rough.", "Through its 8 O, Ca shares faces with 1 Sc and 1 Tc, edges with 4 Ca, 2 Sc and 2 Tc, and corners with 6 Ca, 1 Sc and 1 Tc. Through its 6 O, Sc shares faces with 2 Ca, edges with 4 Ca, and corners with 2 Ca and 6 Tc. Through its 6 O, Tc shares faces with 2 Ca, edges with 4 Ca, and corners with 2 Ca and 6 Sc.", "The relaxed crystal is itself among the listed phases, one from Alexandria.", "The magnetic order is undecided, since the lowest states are too close to rank with confidence.", "Any gap is under 0.05 eV, as the valence and conduction bands touch or nearly do."]}, "run_times": {"relaxation_and_ground_state": ["The learned potential PET-MAD, first guess at the structure, which DFT may not use (20 atoms): 13 s on 4 vCPUs (Intel Xeon).", "r²SCAN single point (20 atoms, 36 k-points, spin-polarised): 20 s on 4 vCPUs (Intel Xeon).", "r²SCAN single point, 17 runs: from 3 s (20 atoms, 120 k-points, light settings) to 2.5 min (80 atoms, 42 k-points, spin-polarised, light settings) on 16 vCPUs, summing to 9.2 min.", "r²SCAN relaxation, 2 runs (spin-polarised): 53 s (20 atoms, 168 k-points, 12 steps) and 61 s (40 atoms, 96 k-points, 7 steps) on 16 vCPUs.", "r²SCAN single point with band energies, 5 runs (20 atoms, 400 k-points, spin-polarised): from 20 s (bands at 10 k-points) to 86 s (bands at 272 k-points) on 16 vCPUs, summing to 4.1 min.", "Together these used 4.1 vCPU-hours."]}}